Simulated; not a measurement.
{"formula": "InAlSe2", "space_group": "C2/c", "property": "effective masses", "method": {"name": "r²SCAN+rVV10 without spin–orbit coupling or phonons, as the bare bands' conductivity masses, averaged over each edge's carriers at 300 K", "program": "The DFT code and BoltzTraP2 26.3.1", "known_error": "In our tests against HSE06 with spin–orbit coupling, r²SCAN's mean masses were 8% off for the electrons of 12 semiconductors and 13% off for the holes of nine, which were mostly too light."}, "notes": ["A carrier's mass is the harmonic mean over directions.", "The distance to the next band is the least at one k-point, among the states within 0.1 eV of the edge.", "Coordinates of k are in the reciprocal axes of the conventional cell."], "caution": "The crystal's structure or ground state is in some doubt; see the notes after the results.", "structure": {"cell": {"a": 10.271, "b": 8.304, "c": 6.141, "beta": 126.98}, "sites": [["In", "4e", 0, 0.0572, 0.25], ["Al", "4e", 0, 0.5076, 0.25], ["Se", "8f", 0.1588, 0.3426, 0.6525]], "relaxed_in": "r²SCAN+rVV10", "starting_structure": "a calculated one from the Alexandria database"}, "values": {"electron_mass_mₑ": 0.24, "electron_masses_by_direction_mₑ": {"at 4° from c": 0.13, "at 4° from the normal to the bc plane": 0.42, "along b": 0.48}, "electron_density_of_states_mass_mₑ": 0.28, "effective_density_of_conduction_states_at_300_K_per_cm3": 3.8e+18, "conduction_bottom_at": "zone-boundary point k = (0, 1, 0)", "distance_to_the_next_conduction_band_eV": 2.56, "hole_mass_mₑ": 0.44, "hole_masses_by_direction_mₑ": {"at 12° from the normal to the bc plane": 0.37, "along b": 0.38, "at 12° from c": 0.68}, "hole_density_of_states_mass_mₑ": 0.71, "effective_density_of_valence_states_at_300_K_per_cm3": 1.5e+19, "valence_top_at": "near k = (0.44, 0, −0.44)", "distance_to_the_next_valence_band_eV": 1.57}, "ground_state": {"method": "r²SCAN+rVV10", "program": "dft", "energy_above_hull_meV_per_atom": 43, "magnetic_order": "none"}, "notes_on_the_results": {"notes": ["The remaining notes are on the crystal's structure and ground state.", "The crystal lies 43 meV per atom above another structure of this formula, one from OQMD in space group I4/mcm.", "In r²SCAN+rVV10, a gap as narrow as this crystal's is often half the real one, or less."]}, "run_times": {"this_property": ["r²SCAN+rVV10 single point with band energies, 5 runs (8 atoms, 108 k-points): from 7 s (bands at 78 k-points) to 11 s (bands at 320 k-points) on 16 vCPUs (AMD EPYC), summing to 47 s.", "r²SCAN+rVV10 single point with band energies (8 atoms, 108 k-points, bands at 42 k-points): 14 s on 4 vCPUs (AMD EPYC).", "BoltzTraP2, band interpolation and Boltzmann transport (8 atoms, 2 bands, 624 irreducible k-points): 22 s on 4 vCPUs (AMD EPYC).", "Together these used 15 vCPU-minutes."]}}